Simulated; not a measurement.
{"material": "amorphous SiO₂/largely crystalline HfO₂ with an oxide layer of 50% Tc and 50% Y, at 3.6×10¹⁴ cations/cm²", "family": "thinner and thicker dipole layers between amorphous silica and largely crystalline hafnia", "design": {"dopant": "Tc", "codopant": "Y", "share": 50, "cations": 4}, "added_cations_1e14_per_cm2": {"Tc": 1.81, "Y": 1.81}, "method": "Learned potentials made this structure. NEP89 quenched the two films, and PET-MAD relaxed them, and then, with every mass set to 25 u, melted the middle of the stack at 5000 K, held it at 3200 K for 4.5 ps, cooled it to 1400 K in 9 ps and then to 100 K, and relaxed it. r²SCAN at 500 eV (PAW, Γ point, dipole correction) then relaxed it for up to 12 steps, towards 0.12 eV/Å. Atoms tagged 0 stayed where the potentials put them, and those tagged 2 moved as one body. The undoped stacks' and crystalline oxides' values were calculated beforehand in the DFT code, with the same PAW files. A threshold shift is the vacuum step of a blank, which is the same stack with a layer of HfO₂, less this stack's. In trials with Tc alone, at eight cations a cell, no chain of bonds joined the silica to the hafnia in 8 of 11 cells. The shift of such a cell is that of two separate faces with the oxide between them, and not of a bonded gate stack. The blank's layer has as many cations as this one. What HSE06 adds to the blank is taken from a blank with eight. No cell was tested for whether bonds still join the silica to the hafnia.", "check_against_measurements": "At this dose the method failed its check. With La, Al and Y, mean shifts from the blank were 0.165 V off, where predicting no shift gives 0.166, though the three came out in the measured order. From the stack with no layer, which wasn't the check's zero, they were 0.05 V off. The measured values were interpolated or scaled from other doses, and the other elements and quantities are unchecked at this one. No measured shift was compared for Tc. Measured with Y alone, in other stacks: −0.14 V for 0.1 nm of its oxide, and −0.22 V for 0.7 nm (Zheng et al., IEEE Transactions on Electron Devices, 2022).", "limits": "There is no silicon channel, gate metal or fixed charge, and the layer was put at the interface by hand. The potentials have no explicit long-range electrostatics. PET-MAD's energies favour large dipoles more than r²SCAN's do, so it probably exaggerates differences between layers. The slab's free faces can set its gap. The melt's height is fixed by an assumed volume for each oxide, which the added thickness mostly repeats.", "note": "This is one small glass. Its step scatters from glass to glass by 0.6 to 1.2 V, depending on the layer, so only the mean of many is a prediction. A state's shares are as the DFT code divides it among the atoms, and another division would give other shares.", "zero_of_the_shifts": "The blank only adds HfO₂ to HfO₂, which should shift nothing, yet its vacuum step lies 0.21 ± 0.05 V from that of the stack with no layer, for an unknown cause. So the zero of these shifts is unsure by about that much, and those from the blank were mostly more negative than the measured ones.", "threshold_shift_of_all_cells_V": {"mean": -0.266, "standard_error": 0.083, "cells": 114, "mean_from_the_stack_with_no_layer": -0.044}, "r2SCAN": {"vacuum_step_hafnia_less_silica_eV": -2.122, "slab_gap_eV": 0.777, "highest_filled_state_shares": {"O": 0.96, "Si": 0.03, "Hf": 0.0, "Tc": 0.0, "Y": 0.01}, "lowest_empty_state_shares": {"O": 0.48, "Si": 0.0, "Hf": 0.03, "Tc": 0.49, "Y": 0.0}, "threshold_shift_V": -0.125, "largest_force_left_eV_per_angstrom": 0.098, "dopants": {"Tc": {"effective_coordination_number": 4.33, "oxygen_bond_angstrom": 1.77, "share_of_its_oxygens_on_Si": 0.0, "share_of_its_oxygens_on_Hf": 0.78}, "Y": {"effective_coordination_number": 5.21, "oxygen_bond_angstrom": 2.237, "share_of_its_oxygens_on_Si": 0.18, "share_of_its_oxygens_on_Hf": 0.82}}, "Si_O_Si_bridges": 42, "oxygens_on_one_Si": 12, "O_O_bonds": 0}, "structure_from_the_learned_potentials": {"cell_angstrom": [10.5, 10.5, 29.0], "elements": "O O O O Si Si O Si Si Si Si O O Si O O O O Si O O O Si O O O Si Si O Si Si Si Si O O O O Si O O O Si O Si O O O O Si O O O O O O Si Si O Si O O O O O Si O O O O Si O O Hf O O O O O O O O O O O O O O Hf O Hf O Hf O O Hf O O O O O Hf Hf O Hf O O O O O Hf O Hf Hf Hf O Hf O Hf O Hf O O O O O O Hf Hf Hf O Hf O O O Hf Hf Hf O O O O Hf Hf O O O O O O O O Tc Y O O Tc Y O", "tags": "11100110101111110100100100100100010101110111101110000011010011101010010111211112112221122211221212112121222222211222121212121112221211212112111211111111111111", "positions_angstrom": [[1.17, 3.221, 10.562], [0.451, 7.044, 13.221], [0.55, 8.249, 16.918], [1.158, 9.436, 7.403], [10.282, 9.322, 8.209], [7.692, 4.742, 11.668], [3.27, 2.145, 11.503], [3.871, 9.848, 6.717], [0.192, 2.929, 13.817], [7.702, 5.45, 6.668], [4.471, 0.005, 9.434], [4.506, 6.825, 11.297], [4.839, 4.862, 15.255], [10.477, 8.561, 13.416], [7.248, 9.57, 16.516], [0.486, 2.958, 15.41], [6.388, 6.367, 6.469], [0.904, 0.715, 11.112], [8.786, 3.986, 9.062], [4.925, 8.612, 6.547], [10.23, 4.68, 9.066], [4.45, 1.598, 9.038], [5.206, 7.167, 7.23], [8.67, 0.541, 10.813], [5.641, 7.363, 8.795], [8.546, 9.056, 5.629], [4.942, 7.74, 12.583], [4.771, 2.083, 7.525], [7.656, 3.997, 5.934], [1.096, 4.679, 9.881], [1.164, 9.407, 5.791], [3.706, 4.853, 8.125], [9.131, 0.048, 6.032], [4.783, 4.968, 9.342], [3.899, 6.18, 7.19], [8.207, 3.664, 10.514], [9.299, 10.493, 7.662], [9.923, 3.769, 16.345], [3.56, 8.307, 13.246], [6.093, 8.712, 11.964], [9.624, 7.906, 7.748], [10.082, 10.309, 10.984], [0.996, 5.765, 11.073], [4.113, 0.905, 12.066], [6.05, 10.195, 9.616], [0.422, 7.996, 5.383], [3.855, 10.257, 10.92], [6.761, 5.799, 10.848], [5.447, 6.275, 10.06], [3.931, 3.467, 7.293], [6.352, 2.299, 7.393], [4.395, 0.877, 6.482], [0.125, 0.099, 5.325], [2.744, 9.601, 5.532], [5.685, 1.319, 12.16], [1.662, 2.074, 11.551], [9.46, 7.758, 6.113], [9.749, 9.262, 12.189], [7.792, 2.586, 6.739], [8.871, 6.288, 5.893], [0.335, 4.456, 13.297], [8.333, 9.503, 19.899], [8.964, 5.724, 12.038], [8.246, 1.367, 5.75], [2.844, 9.512, 14.077], [8.867, 2.793, 7.951], [1.408, 2.173, 13.124], [2.251, 5.004, 8.824], [7.91, 5.144, 8.274], [0.039, 5.724, 12.385], [3.472, 9.816, 8.305], [10.456, 9.316, 9.773], [9.861, 4.336, 19.587], [5.803, 7.281, 13.9], [1.465, 9.555, 23.672], [5.92, 2.374, 16.141], [3.47, 9.568, 20.071], [3.066, 2.534, 19.957], [3.154, 0.824, 17.932], [6.707, 6.057, 23.674], [0.296, 3.714, 17.743], [3.364, 3.685, 17.474], [1.779, 7.805, 21.855], [9.522, 9.56, 23.622], [9.519, 6.064, 23.629], [0.624, 0.788, 17.822], [8.388, 2.663, 19.889], [5.56, 0.807, 23.243], [4.31, 4.314, 21.662], [8.152, 6.061, 22.153], [5.665, 2.388, 19.162], [4.306, 0.909, 19.557], [4.309, 0.808, 21.657], [7.035, 4.309, 21.859], [7.152, 8.523, 14.625], [7.034, 0.809, 21.858], [0.443, 6.008, 19.431], [4.265, 6.067, 23.62], [5.953, 10.429, 18.882], [8.398, 6.125, 20.054], [5.563, 4.309, 23.246], [7.344, 2.841, 18.048], [7.033, 7.809, 21.861], [1.76, 2.348, 18.282], [1.782, 0.807, 21.855], [9.562, 0.809, 21.668], [9.521, 2.559, 23.624], [6.708, 9.559, 23.675], [1.78, 4.311, 21.849], [2.897, 9.557, 22.139], [4.266, 9.56, 23.612], [9.864, 0.719, 19.464], [2.03, 9.471, 17.43], [0.317, 0.807, 23.25], [9.561, 4.311, 21.67], [5.559, 7.808, 23.247], [1.231, 9.462, 13.81], [0.318, 4.308, 23.25], [8.48, 4.583, 18.129], [0.315, 7.806, 23.253], [6.194, 8.102, 18.45], [1.464, 6.054, 23.673], [0.455, 9.462, 19.572], [1.464, 2.561, 23.666], [3.152, 6.085, 20.052], [8.502, 2.943, 16.218], [6.897, 10.398, 11.428], [2.9, 6.059, 22.141], [8.15, 9.559, 22.151], [4.267, 2.56, 23.611], [7.143, 6.181, 18.297], [6.708, 2.558, 23.67], [8.725, 7.784, 18.07], [3.21, 8.022, 17.947], [8.152, 2.558, 22.149], [10.022, 7.696, 19.646], [2.899, 2.56, 22.137], [7.507, 7.033, 16.089], [0.464, 2.446, 19.847], [9.562, 7.806, 21.669], [5.699, 6.14, 19.657], [4.254, 7.665, 19.545], [9.544, 7.186, 16.226], [4.309, 7.807, 21.659], [3.498, 2.623, 15.03], [3.554, 0.341, 13.463], [9.321, 2.213, 13.472], [9.906, 5.32, 15.892], [8.272, 0.798, 18.114], [2.939, 9.574, 15.671], [7.25, 10.339, 13.752], [7.323, 9.566, 18.267], [7.373, 2.16, 14.118], [9.251, 8.356, 14.534], [6.033, 4.505, 17.692], [4.499, 3.456, 16.073], [4.506, 4.351, 19.43], [7.088, 3.941, 12.901]]}, "structure_after_r2SCAN": {"cell_angstrom": [10.5, 10.5, 29.0], "elements": "O O O O Si Si O Si Si Si Si O O Si O O O O Si O O O Si O O O Si Si O Si Si Si Si O O O O Si O O O Si O Si O O O O Si O O O O O O Si Si O Si O O O O O Si O O O O Si O O Hf O O O O O O O O O O O O O O Hf O Hf O Hf O O Hf O O O O O Hf Hf O Hf O O O O O Hf O Hf Hf Hf O Hf O Hf O Hf O O O O O O Hf Hf Hf O Hf O O O Hf Hf Hf O O O O Hf Hf O O O O O O O O Tc Y O O Tc Y O", "tags": "11100110101111110100100100100100010101110111101110000011010011101010010111211112112221122211221212112121222222211222121212121112221211212112111211111111111111", "positions_angstrom": [[1.133, 3.333, 10.649], [0.472, 7.192, 13.138], [0.637, 8.64, 16.964], [1.158, 9.436, 7.403], [10.282, 9.322, 8.209], [7.724, 4.797, 11.657], [3.285, 2.243, 11.459], [3.871, 9.848, 6.717], [0.304, 3.123, 13.862], [7.702, 5.45, 6.668], [4.46, 0.011, 9.418], [4.631, 6.981, 11.335], [4.912, 5.216, 15.326], [10.558, 8.706, 13.399], [7.414, 9.798, 16.502], [0.63, 3.259, 15.453], [6.388, 6.367, 6.469], [0.942, 0.809, 11.12], [8.786, 3.986, 9.062], [4.925, 8.612, 6.547], [10.226, 4.683, 9.048], [4.45, 1.598, 9.038], [5.206, 7.167, 7.23], [8.714, 0.658, 10.76], [5.641, 7.363, 8.795], [8.546, 9.056, 5.629], [5.081, 7.866, 12.632], [4.771, 2.083, 7.525], [7.656, 3.997, 5.934], [1.08, 4.74, 9.869], [1.164, 9.407, 5.791], [3.706, 4.853, 8.125], [9.131, 0.048, 6.032], [4.748, 5.008, 9.384], [3.899, 6.18, 7.19], [8.231, 3.689, 10.533], [9.299, 10.493, 7.662], [10.083, 4.109, 16.368], [3.713, 8.484, 13.289], [6.296, 8.843, 12.098], [9.624, 7.906, 7.748], [10.121, 10.415, 10.954], [0.985, 5.887, 11.004], [4.159, 1.024, 12.013], [6.044, 10.172, 9.578], [0.422, 7.996, 5.383], [3.895, 10.315, 10.933], [6.794, 5.831, 10.824], [5.462, 6.311, 10.068], [3.931, 3.467, 7.293], [6.352, 2.299, 7.393], [4.395, 0.877, 6.482], [0.125, 0.099, 5.325], [2.744, 9.601, 5.532], [5.735, 1.412, 12.056], [1.682, 2.171, 11.58], [9.46, 7.758, 6.113], [9.787, 9.445, 12.223], [7.792, 2.586, 6.739], [8.871, 6.288, 5.893], [0.466, 4.625, 13.294], [8.356, 9.943, 19.962], [8.994, 5.769, 12.046], [8.246, 1.367, 5.75], [2.95, 9.689, 14.065], [8.867, 2.793, 7.951], [1.459, 2.274, 13.166], [2.251, 5.004, 8.824], [7.91, 5.144, 8.274], [0.076, 5.843, 12.342], [3.472, 9.816, 8.305], [10.466, 9.37, 9.781], [9.978, 4.715, 19.646], [5.905, 7.399, 13.97], [1.563, 9.942, 23.735], [6.055, 2.73, 16.221], [3.626, 9.948, 20.133], [3.181, 2.883, 20.005], [3.257, 1.171, 17.983], [6.806, 6.444, 23.737], [0.408, 4.072, 17.794], [3.464, 4.001, 17.508], [1.878, 8.192, 21.918], [9.621, 9.947, 23.685], [9.617, 6.451, 23.692], [0.714, 1.133, 17.904], [8.513, 3.009, 19.897], [5.658, 1.194, 23.306], [4.408, 4.701, 21.725], [8.25, 6.447, 22.215], [5.794, 2.742, 19.234], [4.424, 1.274, 19.605], [4.408, 1.194, 21.72], [7.133, 4.696, 21.922], [7.239, 8.732, 14.592], [7.132, 1.195, 21.921], [0.515, 6.405, 19.461], [4.364, 6.454, 23.683], [5.995, 10.861, 18.574], [8.486, 6.557, 20.111], [5.662, 4.696, 23.309], [7.445, 3.263, 18.063], [7.132, 8.196, 21.924], [1.853, 2.689, 18.341], [1.881, 1.194, 21.918], [9.66, 1.196, 21.731], [9.62, 2.945, 23.686], [6.806, 9.946, 23.737], [1.878, 4.698, 21.912], [2.996, 9.943, 22.201], [4.365, 9.947, 23.674], [9.955, 1.099, 19.554], [2.164, 9.84, 17.41], [0.415, 1.194, 23.312], [9.659, 4.698, 21.732], [5.657, 8.195, 23.31], [1.342, 9.554, 13.811], [0.416, 4.694, 23.313], [8.575, 4.994, 18.213], [0.413, 8.193, 23.316], [6.316, 8.52, 18.588], [1.562, 6.44, 23.736], [0.505, 9.852, 19.723], [1.562, 2.948, 23.729], [3.242, 6.46, 20.102], [8.652, 3.302, 16.313], [6.927, 10.518, 11.304], [2.998, 6.445, 22.204], [8.248, 9.946, 22.214], [4.365, 2.946, 23.674], [7.233, 6.569, 18.341], [6.806, 2.945, 23.733], [8.819, 8.249, 18.121], [3.331, 8.419, 17.995], [8.25, 2.945, 22.212], [10.082, 8.09, 19.722], [2.997, 2.947, 22.199], [7.602, 7.31, 16.212], [0.581, 2.824, 19.919], [9.66, 8.192, 21.731], [5.776, 6.51, 19.685], [4.343, 8.033, 19.612], [9.654, 7.522, 16.313], [4.407, 8.194, 21.722], [3.648, 2.931, 15.027], [3.623, 0.527, 13.445], [9.407, 2.424, 13.596], [10.057, 5.667, 15.935], [8.406, 1.099, 18.102], [3.044, 9.839, 15.659], [7.267, 10.571, 13.9], [7.433, 9.96, 18.248], [7.447, 2.346, 14.184], [9.353, 8.543, 14.554], [6.133, 4.864, 17.754], [4.597, 3.781, 16.098], [4.586, 4.715, 19.487], [7.098, 4.038, 12.909]]}, "run_times": ["melt and quench of 2 cells with the learned potential PET-MAD, 64 runs (158 atoms): 2,080 to 5,128 s each on 4 vCPUs (AMD EPYC, Intel Xeon).", "r²SCAN relaxation, 128 runs (158 atoms): 125 to 677 s each on 16 vCPUs (AMD EPYC, Intel Xeon).", "HSE06 single point, 3 runs (158 atoms): 720 to 1,061 s each on 16 vCPUs (AMD EPYC)."]}